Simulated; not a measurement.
{"formula": "BaPdTeO6", "space_group": "P312", "property": "point defect", "of": {"defect": "Pd vacancy"}, "method": {"name": "HSE06 supercell at one k-point, with the atoms held where r²SCAN left them after a search in PBEsol, and corrected for its size", "program": "VASP 6.6.1, with our DFT code for the band gap and the permittivities, and pydefect 0.10.1 for the correction"}, "notes": ["Charges from +2 to −4 were calculated, in a supercell of 72 atoms whose images lie 10.4 Å apart. There, at one mean-value k-point, away from Γ, VASP relaxed 41 defect structures with PBEsol, and then, with r²SCAN, the best at each charge that the defect held. A relaxation stops, often at its first step in the second functional, once it is predicted to gain under 4 meV more in the first or 8 meV in the second, and that gain is counted. One that runs out of steps may have up to 50 meV left. The size correction (after Kumagai and Oba) uses a static permittivity of 7.7 to 11.4 by axis.", "Only the nearest neighbours are listed, so longer bonds may be left out.", "The remaining notes are on the crystal's structure and ground state.", "In our tests on compounds of Rh, Ir, Pd, Pt or Au with oxygen or a halogen, the gap in r²SCAN was typically 30 to 50% narrower than HSE06's, which may itself be too wide."], "caution": "Some of these results are doubtful; see the notes after them.", "structure": {"cell": {"a": 5.22, "c": 5.841}, "sites": [["Ba", "1a", 0, 0, 0], ["Pd", "1d", "1/3", "2/3", 0.5], ["Te", "1f", "2/3", "1/3", 0.5], ["O", "6l", 0.3798, 0.0095, 0.6873]], "relaxed_in": "r²SCAN", "starting_structure": "a calculated one from the Alexandria database"}, "values": {"host_band_gap_eV": 3.32, "stable_charges": [1, 0, -2, -4], "transition_levels": [{"charges": "+1/0", "above_valence_band_eV": 0.35, "below_conduction_band_eV": 2.96}, {"charges": "0/-2", "above_valence_band_eV": 2.22, "below_conduction_band_eV": 1.1}, {"charges": "-2/-4", "above_valence_band_eV": 2.84, "below_conduction_band_eV": 0.48}]}, "ground_state": {"method": "r²SCAN", "program": "our DFT code", "energy_above_hull_meV_per_atom": 0, "magnetic_order": "none"}, "notes_on_the_results": {"notes": ["VASP then ran HSE06 on seven of the defect's structures and on the perfect cell, with the atoms held. Those are the states that were stable in r²SCAN or might become so, and the hybrid hasn't tested any other charge. The valence-band top is the perfect cell's highest level, moved by r²SCAN's step from its k-point to the true top, and the gap of 3.3 eV is HSE06's by our DFT code. These values leave out spin–orbit coupling, which narrows the ground state's gap by 0.05 eV.", "As the Fermi level rises through the gap, the defect's charge goes from +1 to 0, then −2, then −4. (+1/0) lies 0.35 eV above the valence-band top and 2.96 eV below the conduction-band bottom. (0/−2) lies 2.22 eV above the valence-band top and 1.10 eV below the conduction-band bottom. It takes more than one electron at once (negative U), and there the charge −1 lies 0.25 eV higher. (−2/−4) lies 2.84 eV above the valence-band top and 0.48 eV below the conduction-band bottom. It takes more than one electron at once (negative U), and there the charge −3 lies 0.45 eV higher.", "Counting from the valence-band top, the study from r²SCAN's energies, in the same gap, has (+1/0) at 0.86 eV; (0/−1) at 1.93 eV; (−1/−2) at 2.20 eV; (−2/−3) at 2.76 eV; (−3/−4) at 2.86 eV. Not all of that study's levels are settled.", "At a charge of −4, its 6 nearest O (at first 2.01 Å away) move about 0.25 Å outwards. At a charge of −2, its 6 nearest O (at first 2.01 Å away) move by up to 0.6 Å outwards and 0.4 Å inwards, and two O have formed a bond of 1.50 Å. At a charge of 0, one O atom nearby moves 1.7 Å, into the empty site, and then has 2 O at 1.45 to 1.49 Å. At a charge of +1, with one unpaired electron and 74% of the atoms' spin on two O, one O atom nearby moves 1.8 Å, into the empty site, and then has 2 O at 1.44 to 1.49 Å.", "At a charge of −1, HSE06 leaves a force of 3.2 eV/Å, net of any in the perfect cell, on an atom of a localised state that misses being stable by 0.25 eV, so that state might gain up to some tenths of an eV by relaxing.", "At a charge of −2 or above, the vacancy's holes can bond the anions around it in many ways. So further starting structures brought those anions together, or moved one towards the empty site. The most promising new structures, if any, were also relaxed in r²SCAN, and count where it finds them clearly lower. A still lower one isn't ruled out. This method has missed carriers that trap themselves on low-spin Co in its oxides, so it may miss one on Pd here, and a level near a band edge may in truth be deeper. Not every starting structure settled in the search for a distortion that traps a hole at a charge of −4, so a lower state at a charge of −3 may have been missed.", "In the study in r²SCAN, the last electron at a charge of −4 is bound hardly more deeply, if at all, than one that traps itself in the perfect crystal, which gains 0.69 eV with its self-interaction avoided. So it may belong or pass to the host, and that charge may not be stable. In such a compound of Pd, HSE06's gap may be too wide as well as too narrow, and the levels' depths err with it."], "on_the_method": {"known_error": "This sort of defect wasn't checked systematically, but donors' levels deeper than 0.1 eV were 0.3 eV from measured ones on average, and anion vacancies' 0.5 eV."}}, "run_times": {"this_property": ["Our DFT code, r²SCAN single point (9 atoms, 81 k-points): 12 s on 4 vCPUs (Intel Xeon).", "Our DFT code, HSE06 single point with band energies (9 atoms, 81 k-points, bands at 1 k-point): 19 s on 16 vCPUs (AMD EPYC).", "Our DFT code, r²SCAN single point with band energies (9 atoms, 180 k-points, bands at 4 k-points): 16 s on 4 vCPUs (Intel Xeon).", "Our DFT code, r²SCAN DFPT Γ-point phonons, permittivity and Born charges with their ground state (9 atoms, 5×5×5 k-mesh, further k-points of its own for the field's response): 25 s on 16 vCPUs (AMD EPYC).", "pydefect, finite-size charge corrections, 54 runs: 2 to 3 s each on 4 vCPUs, summing to 2.0 min.", "Its runs, timed or not, include those on the perfect crystal, and the semilocal search for the defect's structures."]}}